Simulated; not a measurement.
{"material": "Hf0.5Zr0.5O2 with Yb on 18.8% of the cation sites and compensating vacancies on 4.69% of the O sites, stress-free", "series": ["Hf0.5Zr0.5O2 with 6 X on cation sites and 3 anion vacancies, in a cell of 32 formula units, stress-free: the element X changes", "Hf0.5Zr0.5O2 with 2n Yb on cation sites and n anion vacancies, in a cell of 32 formula units, stress-free: the number n changes", "Fluorite oxides with 6 Yb on cation sites and 3 anion vacancies, in a cell of 32 formula units, stress-free: the host changes"], "method": "Plane-wave PAW DFT in our DFT code, with static nuclei, in a neutral periodic cell of 32 formula units, Hf13Zr13Yb6O61. Structures were searched with the learned potential PET-MAD, which also proposed the steps, and relaxed on r²SCAN+rVV10's forces at the k-point (¼, ¼, ¼). Values in r²SCAN, PBEsol and LDA are each relaxed again in that functional, on its own lattice, and HSE06's are single points on the r²SCAN+rVV10 structures. Energies, gaps and charges are taken on four k-points that include Γ, after a search for lower electronic states, which also tries spin in the main method, and in the others if the gap is narrow. A gap is between the last filled and the first empty level there, a defect's included. The smooth cutoff is centred at 570 eV, or 510 eV in HSE06. The cell's edges are free and its angles held. The polar phase's long axis is a, its polar and spacer layers alternate along b, and its polar axis is c. Space groups are those of the pure oxides. The starting state was tested for a plateau by relaxing its atoms further, towards 0.001 eV/Å, and then its cell if they moved, and any fall of over 0.5 meV per formula unit was kept. The reversed states and any minimum on a route weren't tested so. The cations are in one fixed quasi-random arrangement. The 4f shell of Yb is held in the core. Coordinations are Hoppe's effective ones, with their weighted bond lengths. The dopants' and vacancies' sites aren't searched again in the reversed state, so it can differ in energy. Uniform reversal is a climbing elastic band on which the rows of anions along c are held in step, as is the ions' net shift along a and b. The atoms are otherwise free. A barrier is its top over the starting state. That top wasn't tested for a second unstable direction, so a lower way may lie beside it. The polarisation is half the charge that a reversal moves along c, by Berry phases. Those phases, and the images' and the reversed state's energies, are at (¼, ¼, ¼). The steepest slope is the field along c at which the band's own path would run downhill throughout. Nothing is relaxed in a field, so it only estimates the intrinsic coercive field. Real films switch by nuclei and moving walls, at lower fields.", "known_errors": ["The checks against measurements give mean differences, for r²SCAN+rVV10 unless another method is named. Our marks were set beforehand. A value's is in brackets, and changes between compositions or stresses have to be within 50% of their size, with 80% going the right way.", "The polarisation by the tetragonal route, against spontaneous ones inferred from Y-doped HfO2 films: 12% off on 3 values (mark 20%). This met our marks.", "That polarisation, against √3 times the remanent one of (111) HfO2 films with Ce, Y or Zr: 2.1 times as large on 5 values (mark 20%); the changes are 46% off; 2 of 2 go the right way. This missed our marks. A remanent value counts only the part of a film that is polar and switches.", "The steepest slope of a uniform reversal's energy against its polarisation, on the route where it's least, against the coercive fields along c of (111) HfO2 films with Ce, Y or Zr: 7.7 times as large on 5 values (mark 50%). This missed our marks. Films switch by nuclei and moving walls.", "Barriers have no measured values. Other dopants weren't checked, nor the effects of vacancies or strain.", "VASP's r²SCAN+rVV10 differs by 4% on 22 barriers (of 74 meV per formula unit on average).", "In undoped crystals, on 24 barriers (of 106 meV per formula unit on average), the differences from the RPA are 5% for r²SCAN+rVV10, 7% for r²SCAN, 5% for PBEsol, 9% for LDA and 12% for HSE06.", "The free path is searched twice, the second time harder, and the lower sound one is kept. ", "Our DFT code warns that the Berry phases' mesh is coarse, but 2×2×4 k-points changed 15 polarisations by 0.3% at most.", "Another quasi-random arrangement of the dopants changed 48 uniform barriers by 11% on average, and 37 meV per formula unit at most."], "doubts": ["Some of these results are doubtful; see the notes after them."], "starting_state": {"r²SCAN+rVV10": {"a_b_c_A": [5.24, 5.084, 5.125], "volume_per_cation_site_A3": 34.13, "by_element": {"Yb": {"coordination": 6.7, "bond_A": 2.272, "bader_charge_e": 2.22}, "Hf": {"coordination": 6.5, "bond_A": 2.125, "bader_charge_e": 2.72}, "Zr": {"coordination": 6.5, "bond_A": 2.136, "bader_charge_e": 2.68}, "O": {"coordination": 3.4, "bond_A": 2.15, "bader_charge_e": -1.37}}, "mean_anion_shifts_from_fluorite_A": {"tetragonal_along_a": 0.266, "polar_along_c": 0.189, "antipolar_along_c": 0.181}}, "gap_eV": {"r²SCAN+rVV10": 3.81, "HSE06": 4.89}}, "uniform_reversal": {"by the tetragonal structure": {"motion": "The threefold oxygens go back through their fluorite sites, and the same layers end polar.", "no_band_to_a_reversed_state": "In r²SCAN+rVV10 the reversed state relaxed to a structure nearer to the cubic phase. It ended 0.26 Å rms from the pure cubic phase, with 2 atoms over 0.7 Å from its sites, and 13% of the way to the monoclinic phase.", "r²SCAN+rVV10": {"tetragonal_minimum": "a distorted one, in which only 49% of the Hf and Zr that could have eight bonds keep them", "anions'_mean_travel_against_the_cations_A": 0.193, "effective_charge_of_an_anion_over_that_travel_e": -1.96, "images": {"charge_switched_uC_per_cm2": [0.0, 4.9, 10.9, 17.2, 25.6, 31.7, 33.9], "energy_meV_per_formula_unit": [0.0, 4.3, 11.5, 13.9, 10.3, -0.5, -6.3], "largest_force_left_eV_per_A": 0.06}}, "top": {"r²SCAN+rVV10": {"a_b_c_A": [5.213, 5.096, 5.122], "volume_per_cation_site_A3": 34.02, "by_element": {"Yb": {"coordination": 7.1, "bond_A": 2.284, "bader_charge_e": 2.23}, "Hf": {"coordination": 6.3, "bond_A": 2.118, "bader_charge_e": 2.72}, "Zr": {"coordination": 6.5, "bond_A": 2.141, "bader_charge_e": 2.68}, "O": {"coordination": 3.4, "bond_A": 2.151, "bader_charge_e": -1.37}}, "mean_anion_shifts_from_fluorite_A": {"tetragonal_along_a": 0.224, "polar_along_c": 0.085, "antipolar_along_c": 0.079}}, "gap_eV": {"r²SCAN+rVV10": 3.96, "HSE06": 5.05}}}, "with the layers changing roles": {"motion": "The spacer layers turn polar as the polar ones turn into spacers. Halfway is the Pbcn structure, or the tetragonal one where the antipolar shift vanishes.", "no_band_to_a_reversed_state": "In r²SCAN+rVV10 the reversed state relaxed to a structure nearer to the tetragonal phase. It ended 0.26 Å rms from the pure tetragonal phase, with 1 atom over 0.7 Å from its sites, and 14% of the way to the antipolar phase."}, "across the cation planes": {"motion": "The threefold oxygens go on through a plane of cations, by the Pbcm structure. That moves charge the opposite way to the other two routes.", "no_band_to_a_reversed_state": "In r²SCAN+rVV10 the reversed state relaxed to a structure nearer to the tetragonal phase. It ended 0.29 Å rms from the pure tetragonal phase, with 1 atom over 0.7 Å from its sites, and 21% of the way to the antipolar phase."}}, "notes_on_the_results": {"doubts": ["The cell that is listed as the polar phase is strongly distorted, and lies 33% of the way to the tetragonal phase. The other energies count from it."]}, "run_times": ["tighter r²SCAN+rVV10 relaxations of the phases in our DFT code, 11 runs (93 atoms): 65 to 281 s each on 8 vCPUs (AMD EPYC, Intel Xeon).", "one route's r²SCAN+rVV10 relaxations and elastic bands in our DFT code, with starts and steps from PET-MAD, 3 runs (93 atoms): 489 to 1,364 s each on 8 vCPUs (AMD EPYC).", "r²SCAN+rVV10 single points in our DFT code, with a search for lower electronic states and Bader charges (93 atoms): 665 s on 16 vCPUs (AMD EPYC).", "the phases, bands and saddle relaxed again in r²SCAN, in our DFT code, with steps from PET-MAD (93 atoms): 208 s on 8 vCPUs (AMD EPYC).", "tighter r²SCAN relaxations of the phases in our DFT code (93 atoms): 316 s on 8 vCPUs (AMD EPYC).", "r²SCAN single points in our DFT code, with a search for lower electronic states (93 atoms): 157 s on 16 vCPUs (AMD EPYC).", "the phases, bands and saddle relaxed again in PBEsol, in our DFT code, with steps from PET-MAD (93 atoms): 167 s on 8 vCPUs (AMD EPYC).", "tighter PBEsol relaxations of the phases in our DFT code (93 atoms): 374 s on 8 vCPUs (Intel Xeon).", "PBEsol single points in our DFT code, with a search for lower electronic states (93 atoms): 142 s on 16 vCPUs (AMD EPYC).", "the phases, bands and saddle relaxed again in LDA, in our DFT code, with steps from PET-MAD (93 atoms): 244 s on 8 vCPUs (AMD EPYC).", "tighter LDA relaxations of the phases in our DFT code (93 atoms): 187 s on 8 vCPUs (AMD EPYC).", "LDA single points in our DFT code, with a search for lower electronic states (93 atoms): 161 s on 16 vCPUs (AMD EPYC).", "HSE06 single points in our DFT code, with a search for lower electronic states (93 atoms): 50 s on one H200.", "r²SCAN+rVV10 single points in our DFT code, with a search for lower electronic states and Berry phases (93 atoms): 184 s on 16 vCPUs (AMD EPYC).", "r²SCAN+rVV10 single points in our DFT code, with a search for lower electronic states (93 atoms): 108 s on 16 vCPUs (AMD EPYC)."]}